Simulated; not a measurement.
{"formula": "TiRhAs", "space_group": "F-43m", "property": "Seebeck coefficient against doping and temperature", "of": {"carriers": "holes"}, "method": {"name": "Boltzmann equation at a constant relaxation time, on r²SCAN's bands with spin–orbit coupling", "program": "The DFT code and BoltzTraP2 26.3.1", "known_error": "In our tests on 18 doped crystals with gaps under 1 eV in r²SCAN, it missed 76 measured coefficients by 24 μV/K in the median, and nine in ten by under 100."}, "notes": ["BoltzTraP2 interpolated the bands from 133 k-points that symmetry leaves distinct, and misses further points near the edges by about 1 meV.", "Each mass is that of one parabolic band with as many holes and the same conductivity or Seebeck coefficient. Those are of the holes alone, and count the undoped crystal's own among them.", "While one sign of carrier conducts, the coefficient depends on how the relaxation time changes with energy, and not on its length. The second set of values has scattering in proportion to the density of states, which in doped crystals missed measurements by more, nearly always falling short, and sometimes had the wrong sign.", "Doping only moves the Fermi level in the static crystal's bands, which is crude at 10²¹ per cm³. Phonon drag and polarons are left out, and whether the crystal can be so doped or so heated isn't calculated."], "caution": "Some of these results are doubtful; see the notes after them.", "values": {"net_doping_per_cm3": [1e+18, 1e+19, 1e+20, 1e+21], "seebeck_coefficient_microvolt_per_K": {"300 K": [561, 365, 187, 72], "600 K": [680, 482, 291, 134], "900 K": [460, 550, 361, 188]}, "seebeck_coefficient_with_scattering_by_density_of_states_microvolt_per_K": {"300 K": [484, 290, 121, 36], "600 K": [596, 399, 210, 71], "900 K": [341, 458, 271, 105]}, "conductivity_over_relaxation_time_1e18_per_ohm_m_s": {"300 K": [0.032, 0.32, 3.0, 28], "600 K": [0.029, 0.29, 2.9, 27], "900 K": [0.043, 0.27, 2.7, 26]}, "undoped_seebeck_coefficient_microvolt_per_K": {"600 K": -78, "900 K": 60}, "undoped_seebeck_coefficient_with_scattering_by_density_of_states_microvolt_per_K": {"600 K": -225, "900 K": -38}, "undoped_conductivity_over_relaxation_time_1e18_per_ohm_m_s": {"600 K": 0.00064, "900 K": 0.033}, "undoped_carriers_of_each_sign_per_cm3": {"600 K": 1e+16, "900 K": 6.4e+17}, "fermi_level_below_the_valence_band_top_eV": {"300 K": [-0.1, -0.04, 0.03, 0.18], "600 K": [-0.27, -0.15, -0.02, 0.16], "900 K": [-0.44, -0.28, -0.1, 0.12]}, "conductivity_mass_in_electron_masses": {"300 K": [0.88, 0.89, 0.92, 1.0], "600 K": [0.97, 0.97, 0.98, 1.0], "900 K": [1.0, 1.0, 1.0, 1.1]}, "seebeck_mass_in_electron_masses": {"300 K": [1.7, 1.7, 1.8, 2.5], "600 K": [2.1, 2.1, 2.2, 2.6], "900 K": [2.5, 2.5, 2.6, 2.9]}, "highest_power_factor_over_relaxation_time_1e10_W_per_m_K2_s": {"300 K": 14, "600 K": 48, "900 K": 91}, "doping_at_that_power_factor_per_cm3": {"300 K": 1e+21, "600 K": 1e+21, "900 K": 1e+21}, "seebeck_coefficient_at_that_power_factor_microvolt_per_K": {"300 K": 72, "600 K": 134, "900 K": 188}, "with_a_coefficient_of_at_least_100_microvolt_per_K": {"highest_power_factor_over_relaxation_time_1e10_W_per_m_K2_s": {"300 K": 13}, "doping_at_that_power_factor_per_cm3": {"300 K": 5e+20}, "seebeck_coefficient_at_that_power_factor_microvolt_per_K": {"300 K": 101}}, "gap_of_these_bands_eV": 1.0}, "structure": {"cell": {"a": 5.856}, "sites": [["Ti", "4a", 0, 0, 0], ["Rh", "4c", 0.25, 0.25, 0.25], ["As", "4b", 0.5, 0.5, 0.5]], "relaxed_in": "r²SCAN", "starting_structure": "a calculated one from the Open Quantum Materials Database"}, "ground_state": {"method": "r²SCAN", "program": "dft", "energy_above_hull_meV_per_atom": 0, "magnetic_order": "none"}, "notes_on_the_results": {"notes": ["The undoped crystal's own electrons and holes change the coefficient by 10 μV/K or more up to 10¹⁸ per cm³ at 900 K, and the second set's often at heavier doping and lower temperature too. Those values hang on the gap, and on giving electrons and holes the same relaxation time. r²SCAN usually makes a gap too narrow. HSE06 gives these bands a gap of 1.59 eV.", "The bands have a gap of 1.00 eV, against a gap of 1.04 eV without spin–orbit coupling.", "Within 0.3 eV of their top, the valence bands have maxima at Γ (one valley, shared by 2 bands) and at Γ (one valley, 0.14 eV lower).", "The undoped values hang on the gap, and the coefficient above all on the assumption that electrons and holes have the same relaxation time. At 900 K the two sets disagree even in its sign, so the bands alone don't settle it. At 600 K they hold only for a perfect crystal, since a real one's defects can outnumber so few carriers. At 300 K the gap is too wide for the sums to give them.", "The highest power factor is sought among the dopings of 10¹⁷ to 10²¹ per cm³ that give the coefficient the carriers' own sign, and leave the Fermi level within 0.5 eV of the gap. At 300, 600 and 900 K it is still rising at one of those limits. At 300 K its coefficient is under 100 μV/K in size, so the carriers' own conduction of heat would leave a poor thermoelectric.", "The remaining notes are on the crystal's structure and ground state.", "At its size, the gap in r²SCAN is typically 20 to 40% too narrow, by our tests, and can be under half the real one."]}, "run_times": {"this_property": ["r²SCAN+SOC single point with band energies, 3 runs (3 atoms, 6×6×6 k-mesh): from 9 s (bands at 35 k-points) to 26 s (bands at 93 k-points) on 4 vCPUs (Intel Xeon), summing to 51 s.", "BoltzTraP2, band interpolation and Boltzmann transport (3 atoms, 16 bands, 133 irreducible k-points): 16 s on 4 vCPUs (AMD EPYC).", "BoltzTraP2, band interpolation and search for valleys (3 atoms, 16 bands, 133 irreducible k-points): 5 s on 4 vCPUs (Intel Xeon).", "Together these used 4.8 vCPU-minutes."]}}